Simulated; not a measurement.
{"material": "amorphous Hf₀.₈Mg₀.₂O₁.₈ on Si", "family": "amorphous insulators on silicon, germanium and other cubic channels", "design": {"channel": "Si", "host": "Hf", "guest": "Mg", "share": 0.2, "nitrogen": 0}, "what": "one periodic stack of amorphous Hf₀.₈Mg₀.₂O₁.₈ and Si(001), with two interfaces", "formula": "Hf32Mg8O88Si88", "method": "A stack is periodic, with two abrupt interfaces on Si(001), and has no native oxide, interlayer, hydrogen or fixed charge. The insulator has just enough extra anions to take the electrons of the faces' cut bonds. The insulator was melted and quenched between the faces by the learned potential PET-MAD, with every mass set to 25 u, under restraints that keep the channel whole, its back bonds free of anions, the anions apart and the film unpolarised. Then r²SCAN relaxed it for up to about eight steps at one k-point, with the channel's inner planes held, and lined up the two sides by the potentials at their atoms. The insulator's edges are medians over 6 cells of the glass alone, which PET-MAD quenched and r²SCAN relaxed. They are from PBE0 with 1/ε∞ of exact exchange, in one snapshot of PET-MAD's zero-point and 300 K vibrations. The channel's edges are HSE06's at r²SCAN's lattice, with the valence edge raised as spin–orbit coupling raises r²SCAN's. The code is our DFT code, but for the channel's lattice and spin–orbit shift and the glass's ε∞, which are VASP's.", "check_against_measurements": {"summary": "This method failed its check, against internal photoemission from one group on 12 channels and photoemission from seven groups on silicon. Between channels, a change in the insulator's conduction edge over the channel's valence edge was 0.68 eV off (root mean square), where 0.5 was allowed and predicting no change gives 0.70. A change of insulator was 0.69 eV off for electrons, against 0.64, and 0.87 for holes, against 0.92. Without silica, both were about twice as far off as predicting no change. Against internal photoemission, the conduction edges of insulators other than silica lay 0.5 eV too low on silicon, on average, and 0.5 eV too high on germanium. Barriers for holes were 0.7 eV too high on average, and Al₂O₃'s and HfO₂'s on silicon 0.9 to 2.3 eV too high. Nine of the alloy channels weren't compared, SiGe among them. The channel's gap, which the barrier for electrons subtracts, is unchecked, as are the density, the permittivity and the bonds.", "properties": {}}, "caveats": ["The potential feels no long-range field, and it sets where the ions near the interface end up, and so the interface's dipole. Melting eight pairs again in r²SCAN moved their mean barriers by up to 0.7 eV, and the standard errors leave that out.", "A stack has a gap if r²SCAN gives it over 0.3 eV at its one k-point. The others are averaged in, and the mean is unsound if they are the majority.", "By our own rule, a cell is partly crystallised if its cations' strongest Bragg peak is over half a perfect crystal's. Glassy ones have 0.15 to 0.4 of it, and some lie between.", "The hybrid's gaps of these glasses can miss those of real films by about 2 eV either way. Silica's is 9.9 eV against a measured 8.9 (Afanas'ev and Stesmans, 2000)."], "against_photoemission": "This very pair wasn't compared. In the check's HfO₂ on Si, the insulator's conduction edge over the channel's valence edge is 0.65 eV below the median of 3 series of measurements (whose values span 0.1 eV), and the barrier for holes is 1.12 eV above the median of 6 series of measurements (whose values span 0.6 eV). In the check's Hf₀.₉Si₀.₁O₂ on Si, the insulator's conduction edge over the channel's valence edge is 0.25 eV below one group's measured value, and the barrier for holes is 0.63 eV above one group's measured value. This design may miss by another amount.", "this_stack": {"electron_barrier_ev": 1.627, "hole_barrier_ev": 3.445, "r2scan_gap_at_one_k_point_ev": 0.889}, "mean_of_all_stacks": {"electron_barrier_ev": 1.671, "hole_barrier_ev": 3.401, "percent_with_a_gap": 90.0}, "partly_crystallised": false, "strongest_bragg_peak_of_the_cations": 0.198, "mean_atom_of_the_channel_faces": {"bonds_to_insulator_anions": 2.062, "bonds_to_insulator_cations": 0.0, "bonds_along_the_face": 0.0, "share_with_under_four_bonds": 0.0}, "largest_force_left_ev_angstrom": 0.082, "quench_ps": 13.8, "structure_from_learned_potential": {"lattice_angstrom": [[10.88, 0.0, 0.0], [0.0, 10.88, 0.0], [0.0, 0.0, 29.504]], "sites_fractional": [["Si", 0.9978, 0.0326, 0.4653], ["Si", 0.2282, 0.2179, 0.4685], ["Si", 0.9803, 0.4801, 0.4628], ["Si", 0.2696, 0.7717, 0.461], ["Si", 0.4814, 0.9795, 0.4615], ["Si", 0.7733, 0.2696, 0.4613], ["Si", 0.5216, 0.5158, 0.4617], ["Si", 0.7355, 0.7183, 0.4649], ["Si", 0.1325, 0.3736, 0.421], ["Si", 0.3697, 0.1206, 0.4163], ["Si", 0.1134, 0.8777, 0.4204], ["Si", 0.3752, 0.6238, 0.4169], ["Si", 0.6266, 0.3751, 0.4154], ["Si", 0.8716, 0.1292, 0.413], ["Si", 0.631, 0.8709, 0.4194], ["Si", 0.8733, 0.6185, 0.4148], ["Si", 0.0046, 0.2547, 0.3701], ["Si", 0.2432, 0.9973, 0.3702], ["Si", 0.998, 0.7503, 0.3709], ["Si", 0.2506, 0.498, 0.3711], ["Si", 0.497, 0.2483, 0.3707], ["Si", 0.7481, 0.997, 0.37], ["Si", 0.5028, 0.7501, 0.3705], ["Si", 0.7494, 0.4978, 0.3678], ["Si", 0.125, 0.125, 0.3227], ["Si", 0.375, 0.375, 0.3227], ["Si", 0.125, 0.625, 0.3227], ["Si", 0.375, 0.875, 0.3227], ["Si", 0.625, 0.125, 0.3227], ["Si", 0.875, 0.375, 0.3227], ["Si", 0.625, 0.625, 0.3227], ["Si", 0.875, 0.875, 0.3227], ["Si", 0.0, 0.0, 0.2766], ["Si", 0.25, 0.25, 0.2766], ["Si", 0.0, 0.5, 0.2766], ["Si", 0.25, 0.75, 0.2766], ["Si", 0.5, 0.0, 0.2766], ["Si", 0.75, 0.25, 0.2766], ["Si", 0.5, 0.5, 0.2766], ["Si", 0.75, 0.75, 0.2766], ["Si", 0.125, 0.375, 0.2305], ["Si", 0.375, 0.125, 0.2305], ["Si", 0.125, 0.875, 0.2305], ["Si", 0.375, 0.625, 0.2305], ["Si", 0.625, 0.375, 0.2305], ["Si", 0.875, 0.125, 0.2305], ["Si", 0.625, 0.875, 0.2305], ["Si", 0.875, 0.625, 0.2305], ["Si", 0.0, 0.25, 0.1844], ["Si", 0.25, 0.0, 0.1844], ["Si", 0.0, 0.75, 0.1844], ["Si", 0.25, 0.5, 0.1844], ["Si", 0.5, 0.25, 0.1844], ["Si", 0.75, 0.0, 0.1844], ["Si", 0.5, 0.75, 0.1844], ["Si", 0.75, 0.5, 0.1844], ["Si", 0.125, 0.125, 0.1383], ["Si", 0.375, 0.375, 0.1383], ["Si", 0.125, 0.625, 0.1383], ["Si", 0.375, 0.875, 0.1383], ["Si", 0.625, 0.125, 0.1383], ["Si", 0.875, 0.375, 0.1383], ["Si", 0.625, 0.625, 0.1383], ["Si", 0.875, 0.875, 0.1383], ["Si", 0.9995, 0.0033, 0.0907], ["Si", 0.2516, 0.244, 0.0935], ["Si", 0.9969, 0.5025, 0.0956], ["Si", 0.2504, 0.7491, 0.0895], ["Si", 0.5097, 0.9929, 0.0922], ["Si", 0.741, 0.2589, 0.0921], ["Si", 0.5004, 0.5013, 0.0892], ["Si", 0.7451, 0.7558, 0.0902], ["Si", 0.1247, 0.379, 0.0533], ["Si", 0.3817, 0.1153, 0.0495], ["Si", 0.1211, 0.8752, 0.0428], ["Si", 0.3722, 0.6181, 0.0409], ["Si", 0.6233, 0.3783, 0.0395], ["Si", 0.8737, 0.1425, 0.0493], ["Si", 0.6308, 0.8828, 0.0383], ["Si", 0.8767, 0.627, 0.0495], ["Si", 0.986, 0.2852, 0.0055], ["Si", 0.2718, 0.9817, 0.0014], ["Si", 0.0237, 0.7163, 0.001], ["Si", 0.2288, 0.4911, 0.999], ["Si", 0.4646, 0.266, 0.0014], ["Si", 0.7777, 0.0172, 0.9975], ["Si", 0.479, 0.7654, 0.9968], ["Si", 0.775, 0.4955, 0.9996], ["Mg", 0.6567, 0.8704, 0.6158], ["O", 0.2204, 0.1865, 0.79], ["Hf", 0.3283, 0.9551, 0.6467], ["O", 0.1228, 0.6059, 0.9941], ["O", 0.6685, 0.0427, 0.8498], ["O", 0.8134, 0.7481, 0.5119], ["O", 0.921, 0.3968, 0.7125], ["O", 0.5121, 0.4699, 0.593], ["O", 0.7509, 0.4956, 0.5479], ["Hf", 0.879, 0.2305, 0.9089], ["O", 0.2572, 0.6544, 0.7887], ["O", 0.6801, 0.6677, 0.7317], ["O", 0.1945, 0.4359, 0.7163], ["Hf", 0.588, 0.1317, 0.9056], ["O", 0.9756, 0.9867, 0.6959], ["O", 0.5162, 0.0388, 0.5088], ["Hf", 0.9089, 0.8985, 0.9169], ["Mg", 0.3801, 0.0913, 0.5451], ["Hf", 0.203, 0.7851, 0.5728], ["O", 0.2878, 0.7664, 0.8697], ["O", 0.4543, 0.2087, 0.6782], ["Hf", 0.5616, 0.1685, 0.7344], ["O", 0.7096, 0.0358, 0.5891], ["O", 0.9976, 0.3717, 0.894], ["O", 0.7477, 0.103, 0.9519], ["O", 0.2475, 0.1284, 0.6328], ["Mg", 0.5637, 0.8139, 0.7081], ["O", 0.5126, 0.9787, 0.6354], ["O", 0.3128, 0.937, 0.5764], ["Hf", 0.6697, 0.4002, 0.8536], ["O", 0.8284, 0.2731, 0.8415], ["O", 0.4497, 0.1039, 0.7833], ["O", 0.2867, 0.2399, 0.5187], ["O", 0.7249, 0.4295, 0.785], ["Hf", 0.8202, 0.7309, 0.775], ["O", 0.0287, 0.4143, 0.792], ["O", 0.0877, 0.5796, 0.8704], ["Hf", 0.3746, 0.25, 0.8194], ["O", 0.433, 0.8186, 0.7826], ["O", 0.6057, 0.9739, 0.7444], ["Hf", 0.8757, 0.3048, 0.7748], ["O", 0.046, 0.2194, 0.96], ["O", 0.5784, 0.6982, 0.6459], ["O", 0.5491, 0.5505, 0.8663], ["Hf", 0.1353, 0.4125, 0.8463], ["Mg", 0.3594, 0.3625, 0.5611], ["O", 0.7503, 0.5786, 0.9549], ["O", 0.7218, 0.2804, 0.6037], ["O", 0.9164, 0.0666, 0.8841], ["O", 0.3744, 0.8755, 0.4711], ["O", 0.4369, 0.4936, 0.6964], ["Hf", 0.8429, 0.1392, 0.5675], ["Hf", 0.5818, 0.1474, 0.6248], ["Hf", 0.413, 0.8898, 0.9105], ["Hf", 0.4348, 0.5796, 0.6363], ["O", 0.9537, 0.0089, 0.5951], ["Hf", 0.9477, 0.5437, 0.9155], ["O", 0.1178, 0.195, 0.698], ["O", 0.697, 0.1428, 0.6804], ["O", 0.8916, 0.3969, 0.9791], ["Hf", 0.0487, 0.5451, 0.7326], ["O", 0.1124, 0.1231, 0.4801], ["O", 0.7252, 0.7179, 0.8288], ["Hf", 0.1246, 0.0766, 0.7535], ["O", 0.8862, 0.3645, 0.4713], ["O", 0.0225, 0.7476, 0.5716], ["O", 0.7931, 0.7484, 0.6017], ["Hf", 0.0652, 0.0787, 0.6432], ["O", 0.8035, 0.5354, 0.8763], ["O", 0.7357, 0.235, 0.5149], ["O", 0.9622, 0.1385, 0.7785], ["O", 0.7488, 0.8346, 0.9129], ["Hf", 0.845, 0.3701, 0.6494], ["Hf", 0.887, 0.6143, 0.5578], ["Hf", 0.2446, 0.2506, 0.9425], ["O", 0.1485, 0.6971, 0.7103], ["O", 0.5336, 0.9894, 0.9421], ["Hf", 0.2749, 0.8075, 0.7407], ["O", 0.7006, 0.4718, 0.6767], ["Mg", 0.9004, 0.8738, 0.554], ["O", 0.738, 0.1731, 0.7615], ["O", 0.2521, 0.9832, 0.7126], ["O", 0.9111, 0.0206, 0.5116], ["Hf", 0.6683, 0.6815, 0.8945], ["O", 0.913, 0.6736, 0.7029], ["O", 0.9728, 0.7215, 0.9475], ["O", 0.4847, 0.4321, 0.5065], ["O", 0.5261, 0.8079, 0.863], ["O", 0.2447, 0.266, 0.8768], ["O", 0.0016, 0.5381, 0.5129], ["O", 0.95, 0.2302, 0.6201], ["O", 0.9915, 0.6602, 0.787], ["Mg", 0.0307, 0.8046, 0.6769], ["O", 0.1464, 0.8932, 0.6365], ["Hf", 0.7619, 0.6555, 0.6611], ["O", 0.3017, 0.4241, 0.8161], ["Hf", 0.6232, 0.3755, 0.5512], ["O", 0.1509, 0.8938, 0.7856], ["O", 0.2259, 0.7256, 0.5104], ["Hf", 0.7926, 0.0055, 0.7169], ["O", 0.2975, 0.6695, 0.6082], ["O", 0.6205, 0.624, 0.4776], ["O", 0.4975, 0.3279, 0.7622], ["O", 0.9005, 0.9375, 0.9841], ["O", 0.4847, 0.5745, 0.778], ["Hf", 0.5355, 0.9601, 0.8131], ["Hf", 0.4226, 0.6731, 0.8291], ["O", 0.3562, 0.8603, 0.9822], ["Mg", 0.3299, 0.4986, 0.7542], ["O", 0.7059, 0.2997, 0.9121], ["Hf", 0.2757, 0.2944, 0.6735], ["O", 0.3897, 0.8061, 0.6871], ["O", 0.2495, 0.0571, 0.954], ["O", 0.5313, 0.2734, 0.8567], ["O", 0.4262, 0.0346, 0.866], ["O", 0.4532, 0.2271, 0.9469], ["O", 0.5153, 0.7318, 0.9442], ["O", 0.3361, 0.3464, 0.0004], ["O", 0.8912, 0.5291, 0.6241], ["O", 0.2863, 0.3953, 0.6215], ["Hf", 0.1246, 0.7482, 0.8314], ["O", 0.8335, 0.913, 0.7753], ["Hf", 0.5969, 0.4895, 0.7371], ["Mg", 0.8339, 0.0638, 0.8212], ["O", 0.7369, 0.862, 0.6799], ["O", 0.199, 0.4339, 0.9472], ["O", 0.4875, 0.2285, 0.5752], ["O", 0.9992, 0.8301, 0.8653]]}, "structure_after_r2scan": {"lattice_angstrom": [[10.88, 0.0, 0.0], [0.0, 10.88, 0.0], [0.0, 0.0, 29.504]], "sites_fractional": [["Si", 0.0024, 0.0351, 0.463], ["Si", 0.233, 0.2199, 0.4658], ["Si", 0.9827, 0.4803, 0.4596], ["Si", 0.2745, 0.7721, 0.4584], ["Si", 0.484, 0.9815, 0.4586], ["Si", 0.7747, 0.2714, 0.4604], ["Si", 0.5247, 0.5182, 0.4604], ["Si", 0.7378, 0.7201, 0.4623], ["Si", 0.1358, 0.3745, 0.4196], ["Si", 0.3717, 0.1216, 0.4146], ["Si", 0.115, 0.8773, 0.42], ["Si", 0.3774, 0.6236, 0.4155], ["Si", 0.6268, 0.3751, 0.4152], ["Si", 0.8718, 0.1298, 0.4122], ["Si", 0.6339, 0.8727, 0.4181], ["Si", 0.8744, 0.6191, 0.4134], ["Si", 0.0053, 0.2554, 0.3695], ["Si", 0.2436, 0.9975, 0.3696], ["Si", 0.9991, 0.751, 0.3701], ["Si", 0.2519, 0.499, 0.3698], ["Si", 0.4979, 0.2492, 0.3698], ["Si", 0.7495, 0.9981, 0.3689], ["Si", 0.5046, 0.7509, 0.3698], ["Si", 0.7494, 0.4975, 0.3674], ["Si", 0.125, 0.125, 0.3227], ["Si", 0.375, 0.375, 0.3227], ["Si", 0.125, 0.625, 0.3227], ["Si", 0.375, 0.875, 0.3227], ["Si", 0.625, 0.125, 0.3227], ["Si", 0.875, 0.375, 0.3227], ["Si", 0.625, 0.625, 0.3227], ["Si", 0.875, 0.875, 0.3227], ["Si", 0.0, 0.0, 0.2766], ["Si", 0.25, 0.25, 0.2766], ["Si", 0.0, 0.5, 0.2766], ["Si", 0.25, 0.75, 0.2766], ["Si", 0.5, 0.0, 0.2766], ["Si", 0.75, 0.25, 0.2766], ["Si", 0.5, 0.5, 0.2766], ["Si", 0.75, 0.75, 0.2766], ["Si", 0.125, 0.375, 0.2305], ["Si", 0.375, 0.125, 0.2305], ["Si", 0.125, 0.875, 0.2305], ["Si", 0.375, 0.625, 0.2305], ["Si", 0.625, 0.375, 0.2305], ["Si", 0.875, 0.125, 0.2305], ["Si", 0.625, 0.875, 0.2305], ["Si", 0.875, 0.625, 0.2305], ["Si", 0.0, 0.25, 0.1844], ["Si", 0.25, 0.0, 0.1844], ["Si", 0.0, 0.75, 0.1844], ["Si", 0.25, 0.5, 0.1844], ["Si", 0.5, 0.25, 0.1844], ["Si", 0.75, 0.0, 0.1844], ["Si", 0.5, 0.75, 0.1844], ["Si", 0.75, 0.5, 0.1844], ["Si", 0.125, 0.125, 0.1383], ["Si", 0.375, 0.375, 0.1383], ["Si", 0.125, 0.625, 0.1383], ["Si", 0.375, 0.875, 0.1383], ["Si", 0.625, 0.125, 0.1383], ["Si", 0.875, 0.375, 0.1383], ["Si", 0.625, 0.625, 0.1383], ["Si", 0.875, 0.875, 0.1383], ["Si", 0.0002, 0.0024, 0.0905], ["Si", 0.2517, 0.2446, 0.0934], ["Si", 0.9961, 0.5039, 0.0955], ["Si", 0.2504, 0.7491, 0.0891], ["Si", 0.5086, 0.9949, 0.0911], ["Si", 0.7411, 0.2565, 0.0928], ["Si", 0.4983, 0.5018, 0.0887], ["Si", 0.7446, 0.7567, 0.0901], ["Si", 0.124, 0.379, 0.0532], ["Si", 0.3798, 0.1184, 0.0479], ["Si", 0.1214, 0.8738, 0.0415], ["Si", 0.3705, 0.6201, 0.039], ["Si", 0.6227, 0.3746, 0.0406], ["Si", 0.8723, 0.1406, 0.0492], ["Si", 0.6323, 0.8842, 0.0371], ["Si", 0.8733, 0.6256, 0.0491], ["Si", 0.9815, 0.2864, 0.0063], ["Si", 0.2731, 0.9809, 0.0002], ["Si", 0.0161, 0.7171, 0.0004], ["Si", 0.2242, 0.4897, 0.9981], ["Si", 0.4644, 0.2687, 0.9994], ["Si", 0.7815, 0.0171, 0.9953], ["Si", 0.4825, 0.7668, 0.9953], ["Si", 0.7697, 0.4929, 0.0001], ["Mg", 0.6687, 0.8735, 0.6146], ["O", 0.2295, 0.1713, 0.7914], ["Hf", 0.3366, 0.9499, 0.6433], ["O", 0.1089, 0.5996, 0.987], ["O", 0.6785, 0.0501, 0.8469], ["O", 0.8152, 0.7504, 0.5093], ["O", 0.9373, 0.3965, 0.7097], ["O", 0.5123, 0.4741, 0.595], ["O", 0.7536, 0.5029, 0.5472], ["Hf", 0.8906, 0.2306, 0.9069], ["O", 0.2819, 0.6477, 0.7884], ["O", 0.6988, 0.6757, 0.7311], ["O", 0.2166, 0.43, 0.7163], ["Hf", 0.6004, 0.1392, 0.9045], ["O", 0.989, 0.9808, 0.6954], ["O", 0.5203, 0.0419, 0.5055], ["Hf", 0.9198, 0.8961, 0.9147], ["Mg", 0.3871, 0.0941, 0.5429], ["Hf", 0.2103, 0.7843, 0.5694], ["O", 0.3062, 0.7684, 0.8677], ["O", 0.4617, 0.201, 0.6748], ["Hf", 0.5751, 0.1705, 0.7308], ["O", 0.7192, 0.0374, 0.5859], ["O", 0.0182, 0.3607, 0.8899], ["O", 0.7548, 0.1068, 0.9503], ["O", 0.2539, 0.1196, 0.6307], ["Mg", 0.5808, 0.815, 0.709], ["O", 0.5189, 0.978, 0.6295], ["O", 0.3172, 0.9366, 0.5727], ["Hf", 0.6879, 0.4059, 0.8529], ["O", 0.8429, 0.2722, 0.8394], ["O", 0.464, 0.1093, 0.7807], ["O", 0.2926, 0.2427, 0.516], ["O", 0.7487, 0.4355, 0.7847], ["Hf", 0.8385, 0.7237, 0.7769], ["O", 0.0464, 0.4092, 0.7888], ["O", 0.1204, 0.5701, 0.8687], ["Hf", 0.3796, 0.2214, 0.8272], ["O", 0.4576, 0.8136, 0.7783], ["O", 0.6215, 0.9738, 0.7441], ["Hf", 0.8893, 0.3032, 0.7729], ["O", 0.0424, 0.2183, 0.9607], ["O", 0.5996, 0.7082, 0.6421], ["O", 0.5719, 0.555, 0.8688], ["Hf", 0.1521, 0.4007, 0.8427], ["Mg", 0.3613, 0.3638, 0.561], ["O", 0.7092, 0.5801, 0.9624], ["O", 0.7304, 0.2839, 0.6032], ["O", 0.9282, 0.0658, 0.8827], ["O", 0.3777, 0.8771, 0.4682], ["O", 0.4565, 0.526, 0.6976], ["Hf", 0.8515, 0.1433, 0.5661], ["Hf", 0.5903, 0.1468, 0.6222], ["Hf", 0.4263, 0.8907, 0.9086], ["Hf", 0.4515, 0.601, 0.6369], ["O", 0.9618, 0.0108, 0.5929], ["Hf", 0.0053, 0.5335, 0.9212], ["O", 0.1283, 0.1868, 0.6978], ["O", 0.7055, 0.1329, 0.6775], ["O", 0.8935, 0.3999, 0.9784], ["Hf", 0.0683, 0.5383, 0.7312], ["O", 0.1174, 0.1255, 0.4769], ["O", 0.752, 0.6959, 0.8309], ["Hf", 0.1354, 0.0656, 0.7525], ["O", 0.8896, 0.3649, 0.4684], ["O", 0.0308, 0.7517, 0.5646], ["O", 0.8095, 0.7552, 0.5998], ["Hf", 0.0723, 0.0745, 0.6415], ["O", 0.8348, 0.5331, 0.8908], ["O", 0.7406, 0.24, 0.5145], ["O", 0.9726, 0.1318, 0.7763], ["O", 0.759, 0.8393, 0.9075], ["Hf", 0.8588, 0.3761, 0.6466], ["Hf", 0.8952, 0.618, 0.5544], ["Hf", 0.2354, 0.2448, 0.9445], ["O", 0.1689, 0.6908, 0.7087], ["O", 0.5462, 0.9923, 0.9382], ["Hf", 0.2949, 0.799, 0.7387], ["O", 0.7185, 0.48, 0.6743], ["Mg", 0.9037, 0.8767, 0.5526], ["O", 0.7539, 0.1773, 0.7566], ["O", 0.2646, 0.9734, 0.7106], ["O", 0.918, 0.024, 0.5097], ["Hf", 0.6932, 0.6713, 0.9007], ["O", 0.9324, 0.6708, 0.7014], ["O", 0.9686, 0.721, 0.9462], ["O", 0.4912, 0.4374, 0.5063], ["O", 0.5419, 0.8181, 0.86], ["O", 0.2494, 0.255, 0.8794], ["O", 0.0063, 0.5377, 0.5097], ["O", 0.9596, 0.2305, 0.6192], ["O", 0.0139, 0.6546, 0.7856], ["Mg", 0.0494, 0.802, 0.6784], ["O", 0.1541, 0.8884, 0.634], ["Hf", 0.7821, 0.663, 0.6596], ["O", 0.3203, 0.3989, 0.8149], ["Hf", 0.6258, 0.3829, 0.5521], ["O", 0.1681, 0.8845, 0.7833], ["O", 0.2375, 0.7207, 0.5078], ["Hf", 0.8064, 0.005, 0.7173], ["O", 0.3078, 0.6732, 0.606], ["O", 0.6218, 0.628, 0.4752], ["O", 0.5298, 0.336, 0.7496], ["O", 0.9036, 0.937, 0.9814], ["O", 0.5104, 0.5639, 0.7826], ["Hf", 0.5494, 0.9639, 0.8109], ["Hf", 0.4472, 0.6762, 0.8288], ["O", 0.3625, 0.8653, 0.9797], ["Mg", 0.356, 0.4862, 0.7559], ["O", 0.7181, 0.3002, 0.9097], ["Hf", 0.2817, 0.284, 0.6723], ["O", 0.4069, 0.8002, 0.6835], ["O", 0.2454, 0.0558, 0.9528], ["O", 0.5488, 0.2809, 0.8514], ["O", 0.4323, 0.0459, 0.8628], ["O", 0.4656, 0.2272, 0.9454], ["O", 0.5191, 0.7383, 0.9421], ["O", 0.3355, 0.352, 0.9932], ["O", 0.9069, 0.5332, 0.6204], ["O", 0.2759, 0.3768, 0.6195], ["Hf", 0.1441, 0.743, 0.8304], ["O", 0.844, 0.9068, 0.7758], ["Hf", 0.6182, 0.4955, 0.7356], ["Mg", 0.8475, 0.0617, 0.8208], ["O", 0.7525, 0.8655, 0.6782], ["O", 0.1803, 0.433, 0.9465], ["O", 0.4942, 0.2313, 0.5736], ["O", 0.0221, 0.8262, 0.8656]]}, "definitions": "The barrier for holes is the channel's valence edge less the insulator's, and that for electrons is the insulator's conduction edge less the channel's. By our own rule, the glass's valence edge passes over one filled level for every 20 anions, which in oxides usually puts it 0.2 to 0.7 eV under the highest, and with nitrogen can put it further. Its conduction edge passes over up to as many empty levels that are spread over fewer than ten atoms.", "run_times": ["r²SCAN and HSE06 on the channel's crystal in our DFT code (8 atoms): 26 s on 16 vCPUs (Intel Xeon).", "melt, quench and vibrations of the glass with PET-MAD, 6 runs (98 atoms): 1,162 to 2,651 s each on 4 vCPUs (AMD EPYC, Intel Xeon).", "r²SCAN relaxation of the glass in our DFT code, 6 runs (98 atoms): 187 to 298 s each on 16 vCPUs (AMD EPYC).", "levels of the glass in our DFT code, once with HSE06 and twice with dielectric-dependent PBE0, 6 runs (98 atoms): 358 to 426 s each on 16 vCPUs (AMD EPYC).", "melt and quench of the insulator on the channel with PET-MAD, 10 runs (216 atoms): 717 to 1,215 s each on 16 vCPUs (AMD EPYC, Intel Xeon).", "r²SCAN relaxation of the stack in our DFT code, 10 runs (216 atoms): 126 to 201 s each on 16 vCPUs (AMD EPYC, Intel Xeon)."]}